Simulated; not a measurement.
{"formula": "CuSeF6", "space_group": "P-1", "property": "phonon spectrum", "method": {"name": "harmonic phonons by finite displacements in r²SCAN", "program": "Our DFT code for the forces and phonopy 4.13 for the interpolation, with our own scripts for the force constants and sums", "known_error": "In our tests of r²SCAN, 11 of 136 crystals with a measured structure had an imaginary mode, and in 7 crystals whose lowest mode was at 20i to 73i cm⁻¹, VASP's lay within 9 cm⁻¹ of it."}, "notes": ["The force constants are from frozen waves at 8 distinct wavevectors, on a superlattice that is at least 9 Å across.", "The LO–TO splitting is from Born charges and ε∞ found by perturbation theory in our DFT code with PBEsol+U, on the crystal as relaxed in PBEsol+U, with a U of 7 eV on Cu, so the longitudinal modes and the highest frequency are less sure than the rest.", "The optical frequencies at Γ are without the shift of the longitudinal modes.", "The zone's boundary is listed only where a wave doubles the cell.", "The dispersion's lines are in the reciprocal axes of the conventional cell, and run from Γ up to the wave that doubles the primitive cell. A point with * is interpolated, which is least sure for the lowest branches, and can make a real mode imaginary. At ζ = 0 the longitudinal modes have their shift for that direction. On a superlattice under 10 Å across, a low mode with * can be off by half or more, as one was in our test of HfVGe.", "A negative frequency is an imaginary one.", "Wavevectors q are in the reciprocal axes of the conventional cell.", "The remaining notes are on the crystal's structure and ground state.", "r²SCAN can choose the wrong magnetic order, or give one to a crystal that really has none."], "caution": "Some of these results are doubtful; see the notes after them.", "structure": {"cell": {"a": 4.995, "b": 5.083, "c": 5.375, "alpha": 62.97, "beta": 89.66, "gamma": 61.83}, "sites": [["Cu", "1a", 0, 0, 0], ["Se", "1f", 0.5, 0, 0.5], ["F", "2i", 0.1253, 0.1264, 0.247], ["F", "2i", 0.2441, 0.1363, 0.7476], ["F", "2i", 0.408, 0.4597, 0.2684]], "relaxed_in": "r²SCAN", "starting_structure": "a calculated one from the Alexandria database"}, "values": {"has_imaginary_modes": true, "most_imaginary_frequency_cm-1": -337, "most_imaginary_at": "q = (0, 1/2, 1/2)", "highest_frequency_cm-1": 568, "optical_frequencies_at_gamma_cm-1": [97, 106, 114, 128, 131, 166, 181, 189, 194, 201, 241, 251, 267, 283, 295, 303, 348, 357, 373, 399, 539], "highest_longitudinal_frequency_at_gamma_cm-1": 568, "frequencies_at_zone_boundary_cm-1": {"q = (0, 1/2, 1/2)": [-337, 66, 75, 84, 107, 120, 123, 138, 146, 157, 170, 181, 205, 207, 245, 290, 293, 304, 316, 348, 428, 436, 497, 547], "q = (0, 0, 1/2)": [-335, 51, 86, 92, 92, 108, 129, 139, 154, 161, 169, 186, 200, 203, 240, 292, 300, 304, 307, 339, 427, 438, 523, 547], "q = (1/2, 0, 0)": [-323, 36, 77, 94, 97, 111, 128, 130, 140, 145, 176, 200, 212, 224, 230, 287, 290, 308, 313, 351, 433, 436, 477, 549], "q = (1/2, 1/2, 0)": [-316, 69, 71, 93, 96, 98, 120, 135, 151, 164, 187, 189, 215, 220, 226, 289, 291, 292, 326, 333, 423, 434, 520, 550], "q = (1/2, 0, 1/2)": [-81, 37, 76, 91, 104, 117, 128, 133, 149, 157, 176, 185, 196, 200, 240, 262, 316, 325, 365, 366, 399, 425, 463, 519], "q = (1/2, 1/2, 1/2)": [-76, 37, 73, 82, 101, 110, 125, 127, 142, 174, 180, 183, 195, 206, 233, 266, 308, 336, 366, 370, 387, 431, 468, 520], "q = (0, 1/2, 0)": [26, 45, 68, 98, 107, 108, 113, 123, 154, 162, 166, 183, 196, 210, 234, 267, 300, 317, 323, 357, 361, 471, 475, 525]}, "dispersion_cm-1": {"(ζ, 0, 0)": {"ζ = 0": [0, 0, 0, 101, 106, 122, 127, 135, 166, 181, 189, 196, 206, 241, 251, 267, 293, 303, 347, 354, 373, 399, 524, 539], "ζ = 1/8*": [-79, 26, 31, 38, 106, 121, 122, 137, 156, 175, 189, 198, 205, 228, 240, 255, 284, 327, 345, 363, 380, 405, 516, 543], "ζ = 1/4*": [-226, 47, 53, 62, 104, 115, 122, 129, 154, 168, 175, 192, 212, 221, 236, 264, 285, 322, 338, 355, 412, 416, 501, 548], "ζ = 3/8*": [-299, 49, 71, 83, 98, 111, 126, 129, 145, 152, 175, 196, 213, 224, 231, 275, 294, 307, 326, 352, 427, 431, 485, 549], "ζ = 1/2": [-323, 36, 77, 94, 97, 111, 128, 130, 140, 145, 176, 200, 212, 224, 230, 287, 290, 308, 313, 351, 433, 436, 477, 549]}, "(0, ζ, 0)": {"ζ = 0": [0, 0, 0, 99, 106, 127, 130, 156, 181, 189, 192, 194, 204, 241, 251, 267, 295, 299, 303, 350, 357, 399, 539, 556], "ζ = 1/8*": [-22, 16, 42, 96, 108, 127, 132, 152, 173, 181, 186, 192, 201, 237, 250, 267, 297, 299, 303, 349, 357, 408, 537, 552], "ζ = 5/24*": [-28, 25, 63, 95, 108, 126, 134, 142, 160, 168, 181, 191, 199, 230, 246, 267, 299, 303, 306, 349, 357, 419, 533, 545], "ζ = 1/4*": [-26, 29, 70, 96, 108, 124, 133, 134, 157, 160, 181, 190, 197, 226, 244, 267, 300, 305, 309, 350, 358, 426, 529, 540], "ζ = 3/8*": [30, 35, 71, 97, 109, 115, 119, 131, 138, 161, 177, 182, 195, 216, 237, 267, 300, 313, 318, 355, 360, 448, 504, 529], "ζ = 1/2": [26, 45, 68, 98, 107, 108, 113, 123, 154, 162, 166, 183, 196, 210, 234, 267, 300, 317, 323, 357, 361, 471, 475, 525]}, "(0, 0, ζ)": {"ζ = 0": [0, 0, 0, 98, 106, 127, 128, 144, 168, 186, 189, 196, 201, 241, 251, 267, 283, 303, 329, 356, 363, 399, 539, 554], "ζ = 1/8*": [-62, 25, 37, 55, 96, 114, 125, 136, 166, 168, 179, 191, 206, 231, 241, 255, 281, 328, 332, 351, 380, 407, 536, 553], "ζ = 1/4*": [-232, 48, 53, 77, 87, 113, 117, 139, 157, 164, 178, 183, 209, 217, 240, 266, 281, 323, 335, 340, 410, 421, 531, 551], "ζ = 3/8*": [-310, 56, 74, 83, 100, 111, 116, 143, 151, 164, 172, 183, 202, 209, 240, 284, 286, 312, 323, 338, 424, 433, 525, 549], "ζ = 1/2": [-335, 51, 86, 92, 92, 108, 129, 139, 154, 161, 169, 186, 200, 203, 240, 292, 300, 304, 307, 339, 427, 438, 523, 547]}}, "density_of_states": {"bin_width_cm-1": 40, "percent_of_modes": [1, 6, 13, 14, 12, 10, 6, 6, 7, 5, 5, 1, 3, 5, 0], "percent_imaginary": 5.1}, "mean_frequency_cm-1": null, "zero_point_energy_meV_per_atom": null, "vibrational_entropy_J_per_K_mol_atoms": null, "isochoric_heat_capacity_J_per_K_mol_atoms": null}, "ground_state": {"method": "r²SCAN", "program": "our DFT code", "energy_above_hull_meV_per_atom": 142, "magnetic_order": "antiferromagnetic"}, "notes_on_the_results": {"notes": ["There are imaginary modes at 6 of the 8 wavevectors that were calculated. The lowest calculated mode is 337i cm⁻¹ at q = (0, 1/2, 1/2). It has 98% of its kinetic energy on F. F moves furthest. So the crystal, as calculated, would distort at 0 K.", "The sums over the modes don't count as values, since they need every mode to be real. With every imaginary mode, which is 5.0% of all, taken as a real one of the same size, the sums over the zone give a mean frequency of 234 cm⁻¹, a zero-point energy of 43.5 meV per atom, and at 298 K an entropy of 28.3 and a heat capacity of 22.0 J/(K·mol of atoms).", "In a magnet with a gap, an imaginary mode of over half the spectrum's highest frequency may mean that the electrons' calculated state is itself unstable, or nearly so, to another order of charges or orbitals. Its size may then be far off, and it needn't show that the real crystal distorts.", "The forces are those of its calculated antiferromagnetic order at 0 K.", "The remaining notes are on the crystal's structure and ground state.", "The crystal's relaxation began in space group R-3 with 8 atoms in the primitive cell, and didn't keep that symmetry.", "Without a U, the gap in r²SCAN of a compound with moments on an open d shell can be several times too narrow."]}, "run_times": {"this_property": ["Our DFT code, r²SCAN single point, 124 runs (spin-polarised): from 36 s (16 atoms, 320 k-points) to 4.3 min (32 atoms, 160 k-points) on 16 vCPUs, summing to 4.3 h.", "Our DFT code, PBEsol+U single point, 4 runs (16 atoms, spin-polarised): from 12 s (24 k-points, light settings) to 24 s (60 k-points) on 4 vCPUs (Intel Xeon), summing to 68 s.", "Our DFT code, PBEsol+U single point (16 atoms, 196 k-points, spin-polarised): 32 s on 16 vCPUs (Intel Xeon).", "Our DFT code, PBEsol+U search for the lowest filling of the orbitals, 2 runs (16 atoms, 18 k-points, spin-polarised, light settings): 11 to 52 s each on 4 vCPUs (Intel Xeon).", "Our DFT code, PBEsol+U relaxation (16 atoms, 60 k-points, spin-polarised, 7 steps): 14 s on 16 vCPUs (Intel Xeon).", "Our DFT code, PBEsol+U single point with band energies, 3 runs (16 atoms, 196 k-points, spin-polarised): from 14 s (bands at 15 k-points) to 26 s (bands at 29 k-points) on 16 vCPUs (Intel Xeon), summing to 60 s.", "Our DFT code, PBEsol+U DFPT permittivity and Born charges with their ground state (16 atoms, 72 k-points, further k-points of its own for the field's response, spin-polarised): 60 s on 16 vCPUs (Intel Xeon).", "phonopy, phonon spectrum and thermal properties from given force constants (8 atoms): 4 s on 4 vCPUs (AMD EPYC).", "phonopy, phonon density of states from given force constants (8 atoms): 3 s on 4 vCPUs (AMD EPYC).", "phonopy, phonon dispersion from given force constants (8 atoms): 2 s on 4 vCPUs (AMD EPYC).", "Together these used 70 vCPU-hours."]}}